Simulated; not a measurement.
{"formula": "PuGeF6", "space_group": "Fm-3m", "property": "band gap", "method": {"name": "HSE06, without phonons or spin–orbit coupling", "program": "dft", "known_error": "We have no test on such magnets, and in our tests on four magnetic dioxides of actinides HSE06 missed the measured gap by 0.3 eV on average."}, "notes": ["Whether the gap is direct is judged in the zone of the magnetic cell, which is twice as large as the crystal's primitive cell and folds its bands.", "Spin–orbit coupling, which is left out, splits a partly filled f shell, and may change this gap markedly.", "The remaining notes are on the crystal's structure and ground state.", "A partly filled 5f shell has several states in r²SCAN, and a calculation can end in one that is up to 0.1 eV per atom above the lowest, with another gap and another ranking of the magnetic orders.", "r²SCAN puts the filled 5f levels of plutonium too high and the empty ones too low, so the real gap may be much wider than r²SCAN's, as it was by 1.5 to 2 eV in our tests of three dioxides.", "r²SCAN can choose the wrong magnetic order, or give one to a crystal that really has none."], "caution": "The crystal's structure or ground state is in some doubt; see the notes after the results.", "structure": {"cell": {"a": 8.74}, "sites": [["Pu", "4a", 0, 0, 0], ["Ge", "4b", 0.5, 0.5, 0.5], ["F", "24e", 0.2482, 0, 0]], "relaxed_in": "r²SCAN", "starting_structure": "a calculated one from the Alexandria database"}, "values": {"band_gap_eV": 2.67, "gap_type": "indirect", "least_direct_gap_eV": 2.79, "band_gap_with_spin_orbit_eV": null}, "ground_state": {"method": "r²SCAN", "program": "dft", "energy_above_hull_meV_per_atom": 225, "band_gap_eV": 0.93, "band_gap_with_spin_orbit_eV": 0.93, "magnetic_order": "antiferromagnetic"}, "notes_on_the_results": {"notes": ["HSE06 with spin–orbit coupling isn't set up here for magnets. The change that the coupling makes in r²SCAN would leave a gap of 2.67 eV, but what it does to this partly filled shell there needn't hold in HSE06.", "The remaining notes are on the crystal's structure and ground state.", "The ground state's moments on plutonium are the spins alone, without the orbital moments that spin–orbit coupling brings. The real moments on plutonium, and their order, may be quite different, or they may vanish.", "In its magnetic order, a distortion strains the crystal by up to 2.9% and shifts atoms by up to 0.02 Å, which is averaged out in the structure that is given."]}, "run_times": {"this_property": ["HSE06 single point with band energies, 2 runs (16 atoms, 25 k-points, bands at 4 k-points, spin-polarised): 4.0 to 8.2 min each on 16 vCPUs.", "PBEsol+U single point, 2 runs (16 atoms, 16 k-points, spin-polarised): 6 to 16 s each on 4 vCPUs.", "PBEsol+U search for the lowest filling of the orbitals (16 atoms, 16 k-points, spin-polarised, light settings): 49 s on 4 vCPUs (Intel Xeon).", "Together these used 3.3 vCPU-hours."]}}